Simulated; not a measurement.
{"formula": "Sr5Mo2P7", "space_group": "P-1", "property": "spin–orbit splittings at the band edges", "method": {"name": "r²SCAN with spin–orbit coupling", "program": "dft", "known_error": "In our tests on 11 semiconductors with no atom heavier than tellurium, r²SCAN's split-off energies were typically 5% under the measured ones (in Carrier and Wei, arXiv:cond-mat/0403409), while its gaps are usually too narrow, and its spin splittings have had only one test against measurement (Sakano et al., arXiv:1205.3005)."}, "notes": ["The bands, and so the gap, were made self-consistent with spin–orbit coupling, with no atom moved.", "The crystal has an inversion, which with time reversal keeps every level twofold, so no band's spins are split.", "Coordinates of k are in the reciprocal axes of the conventional cell."], "caution": "The crystal's structure or ground state is in some doubt; see the notes after the results.", "values": {"r²SCAN_gap_without_the_coupling_eV": 0.69, "r²SCAN_gap_with_the_coupling_eV": 0.69, "valence_top_at": "zone-boundary point k = (0, 0.5, 0)", "conduction_bottom_at": "zone-boundary point k = (0.5, 0, −0.5)", "valence_spin_splitting_meV": 0, "valence_spin_splitting_coefficient_α_eV_Å": 0, "conduction_spin_splitting_meV": 0, "conduction_spin_splitting_coefficient_α_eV_Å": 0}, "structure": {"cell": {"a": 7.468, "b": 10.514, "c": 10.62, "alpha": 114.59, "beta": 98.94, "gamma": 91.23}, "sites": [["Sr", "2i", 0.0909, 0.2259, 0.0886], ["Sr", "2i", 0.2198, 0.0054, 0.3857], ["Sr", "2i", 0.2267, 0.4062, 0.8431], ["Sr", "2i", 0.3489, 0.5915, 0.3454], ["Sr", "2i", 0.3738, 0.8488, 0.7693], ["Mo", "2i", 0.0757, 0.3656, 0.4772], ["Mo", "2i", 0.3861, 0.7827, 0.0939], ["P", "2i", 0.0792, 0.8071, 0.4983], ["P", "2i", 0.101, 0.5738, 0.6852], ["P", "2i", 0.141, 0.6609, 0.1094], ["P", "2i", 0.2646, 0.9652, 0.0575], ["P", "2i", 0.3409, 0.303, 0.4008], ["P", "2i", 0.421, 0.1331, 0.6963], ["P", "2i", 0.4666, 0.3535, 0.0841]], "relaxed_in": "r²SCAN+rVV10", "starting_structure": "a calculated one from the Alexandria database"}, "ground_state": {"method": "r²SCAN+rVV10", "program": "dft", "energy_above_hull_meV_per_atom": 99, "magnetic_order": "none"}, "notes_on_the_results": {"notes": ["Without the coupling, neither edge is a threefold level that lies clear of the other bands, so no split-off energy is given.", "The remaining notes are on the crystal's structure and ground state.", "At its size, the gap in r²SCAN+rVV10 is typically 20 to 40% too narrow, by our tests, and can be under half the real one."]}, "run_times": {"this_property": ["r²SCAN single point (28 atoms, 12 k-points): 27 s on 4 vCPUs (Intel Xeon).", "r²SCAN single point (28 atoms, 60 k-points): 45 s on 16 vCPUs (Intel Xeon).", "r²SCAN single point with band energies, 3 runs (28 atoms, 36 k-points): from 13 s (bands at 15 k-points) to 61 s (bands at 45 k-points) on 16 vCPUs, summing to 2.2 min.", "r²SCAN+SOC single point with band energies (28 atoms, 36 k-points, with a search for the band edges over many further k-points): 1.7 min on 16 vCPUs (Intel Xeon).", "Together these used 77 vCPU-minutes."]}}